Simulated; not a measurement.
{"formula": "BaZnIn2Ge", "space_group": "Imm2", "property": "orbital make-up of the electronic states", "method": {"name": "r²SCAN, with Löwdin's projections of the states", "program": "our DFT code", "known_error": "In our tests on 61 crystals, our DFT code and VASP agreed within 0.05 eV on a centre and 1 point on a share nine times in ten, but another choice of orbitals often changes a share by 10 to 60% of itself, and typically moves a centre by 0.1 eV, or by 0.3 for an early metal's d and 0.7 for a metal's p."}, "notes": ["Our DFT code projects the states on free atoms' orbitals, made orthogonal by Löwdin's method, and our own script averages over energy, so counts and shares are approximate.", "A shell's centre is the mean energy of the middle 80% of its filled states, over all its element's atoms, and its marks are the means around their 10% and 90% points. Its count includes its share of the bonds, so a formally empty shell has one too.", "In our tests against measurement (in arXiv:1505.05245 and arXiv:2007.11150), r²SCAN put the d states of Zn and Cd 1.6 to 3.2 eV too high.", "Energies are from the Fermi level, and states are counted down to −17 eV. A shell may have gaps between its marks, so its centre is a mean and needn't be a level. Weight in a distant band can pull a mark far out, and the centre too.", "Densities of states are of both spins, and are converged to about 5%, except beside narrow peaks and in dips. Those at the Fermi level are averaged over about 0.1 eV, so beside a steep edge they take in its tail.", "The rest of the states lies in shells that aren't named, such as most elements' outer s, or in no orbital, as between the atoms. Most metals' empty p shells aren't projected on, so their neighbours' counts and shares take in part of that weight.", "The empty d shell of Ba is projected on for the shares, and not for the counts.", "The d shell of Ba is wide enough to take in part of the neighbours' states, so its weight at the Fermi level can be too high.", "These states are calculated without spin–orbit coupling, which would split Ba 5p and In 5p."], "values": {"filled_shells": {"Ba 5p": {"electrons_per_atom": 6.0, "centre_eV": -14.16, "lower_mark_eV": -14.3, "upper_mark_eV": -13.7}, "Zn 3d": {"electrons_per_atom": 10.0, "centre_eV": -7.51, "lower_mark_eV": -7.7, "upper_mark_eV": -7.3}, "In 5s": {"electrons_per_atom": 1.2, "centre_eV": -6.08, "lower_mark_eV": -9.3, "upper_mark_eV": -2.4}, "In 5p": {"electrons_per_atom": 2.5, "centre_eV": -3.21, "lower_mark_eV": -8.7, "upper_mark_eV": -0.7}, "Ge 4s": {"electrons_per_atom": 1.5, "centre_eV": -8.63, "lower_mark_eV": -10.0, "upper_mark_eV": -3.9}, "Ge 4p": {"electrons_per_atom": 3.4, "centre_eV": -2.8, "lower_mark_eV": -6.3, "upper_mark_eV": -0.9}}, "states_at_the_fermi_level_per_eV_per_atom": 0.24, "mean_states_per_eV_per_atom_in_ranges_from_the_fermi_level": {"−1.5 to 0 eV": 0.37, "−0.3 to 0 eV": 0.29, "0 to 0.3 eV": 0.18, "0 to 1.5 eV": 0.4}, "shares_at_the_fermi_level_percent": {"In 5p": 38, "Ge 4p": 18, "Ba 5d": 17, "In 5s": 8, "Ge 4s": 4, "the rest": 15}, "states_at_the_fermi_level_per_eV_per_atom_of_its_element": {"Ba 5d": 0.2, "Zn 3d": 0.006, "In 5s": 0.047, "In 5p": 0.23, "Ge 4s": 0.042, "Ge 4p": 0.21}}, "structure": {"cell": {"a": 4.755, "b": 4.848, "c": 11.329}, "sites": [["Ba", "2a", 0, 0, 0], ["Zn", "2b", 0, 0.5, 0.257], ["In", "2a", 0, 0, 0.6254], ["In", "2b", 0, 0.5, 0.7586], ["Ge", "2a", 0, 0, 0.3863]], "relaxed_in": "r²SCAN", "starting_structure": "a calculated one from the Alexandria database"}, "ground_state": {"method": "r²SCAN", "program": "our DFT code", "energy_above_hull_meV_per_atom": 72, "magnetic_order": "none"}, "notes_on_the_results": {"notes": ["Within 1.5 eV of the Fermi level the density of states, per eV and atom and averaged over about 0.1 eV, is highest (0.59) at the lower end of that range. Within 1.5 eV of the Fermi level it is lowest (0.17) at +0.15 eV."]}, "run_times": {"this_property": ["Our DFT code, r²SCAN single point with density of states, 2 runs (5 atoms, 8×8×8 k-mesh, 15×15×15 k-mesh for the density of states): 46 to 60 s each on 16 vCPUs (Intel Xeon).", "Of these, the runs added for the analysis of the shells (methods run: r²SCAN) used 16 vCPU-minutes.", "Of these, the runs added for the analysis of the Fermi level (methods run: r²SCAN) used 12 vCPU-minutes.", "A calculation may also rest on runs that weren't added for it."]}}